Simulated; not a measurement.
{"formula": "Sc3IrO6", "space_group": "R-3", "property": "refractive index and optical absorption", "method": {"name": "r²SCAN by independent particles, moved to HSE06's gap, without excitons, local fields, phonons or spin–orbit coupling", "program": "dft", "known_error": "In our tests on 54 crystals with direct gaps over 1.2 eV, it missed the refractive index measured below the gap by 3% on average, while Abbe numbers were about a quarter too high, and absorption near the edge was often only half the measured."}, "notes": ["If p, d or f levels of Ir form a band edge, spin–orbit coupling mixes them, which can brighten a weak or forbidden transition, though not one that parity forbids.", "If this gap lies between the filled and the empty d levels of Ir, excitations within that shell can absorb light far below it.", "The onsets share the error of HSE06's gap. We have no test on such crystals, and in our tests on nine compounds of Pd, Pt or Ir without moments, none an oxide, fluoride or chloride, HSE06 missed the measured gap by 0.3 eV on average, either way.", "Coordinates of k are in the reciprocal axes of the conventional cell.", "The remaining notes are on the crystal's structure and ground state.", "In our tests on compounds of Rh, Ir, Pd, Pt or Au with oxygen or a halogen, the gap in r²SCAN was typically 30 to 50% narrower than HSE06's, which may itself be too wide.", "With spin–orbit coupling a gap in r²SCAN is usually too narrow, so it needn't be nearer the real one than the gap without."], "caution": "Some of these results are doubtful; see the notes after them.", "values": {"refractive_index_at_long_wavelengths": 2.14, "electronic_permittivity": 4.59, "refractive_index_at_589_nm": 2.2, "birefringence_at_long_wavelengths": 0.0, "birefringence_at_589_nm": 0.003, "abbe_number": 28, "onset_of_direct_absorption_at_1_per_μm_eV": 4.02, "onset_above_band_gap_eV": 0.15, "onset_of_direct_absorption_at_10_per_μm_eV": 4.22, "direct_absorption_at_589_nm_per_μm": 0, "efficiency_of_an_ideal_solar_cell_0.5_μm_thick_by_direct_absorption_percent": 0.0}, "structure": {"cell": {"a": 8.851, "c": 10.367}, "sites": [["Sc", "18f", 0.0425, 0.2665, 0.2057], ["Ir", "3a", 0, 0, 0], ["Ir", "3b", 0, 0, 0.5], ["O", "18f", 0.0212, 0.2148, 0.4011], ["O", "18f", 0.0275, 0.1861, 0.8694]], "relaxed_in": "r²SCAN", "starting_structure": "a calculated one from the Alexandria database"}, "ground_state": {"method": "r²SCAN", "program": "dft", "energy_above_hull_meV_per_atom": 74, "magnetic_order": "none"}, "notes_on_the_results": {"notes": ["Every transition is moved up by 1.37 eV, which makes the least direct gap 3.87 eV, as in HSE06. That is also its band gap.", "The transition across r²SCAN's least direct gap, at the zone-boundary point k = (0.5, 0.5, 0), is forbidden or nearly so: its Kane energy 2|p|²/m is under 0.01 eV. No transition at that point up to 3.0 eV higher has a mean Kane energy of 1 eV.", "The polarisations' onsets lie close together: their spread, from where one reaches 1 per μm to where all do, is 0.02 eV.", "Up to 11 eV, the mean ε₂, smoothed, has 6 peaks, of which the lowest in energy and the most prominent are 1.5 at 4.8 eV, 2.4 at 5.6 eV, 7.5 at 7.7 eV and 7.4 at 10.2 eV.", "Spin–orbit coupling, which is left out, narrows the least direct gap by 0.16 eV, and may move the onsets by as much."]}, "run_times": {"this_property": ["HSE06 single point with band energies (20 atoms, 54 k-points, bands at 2 k-points): 33 s on 16 vCPUs (AMD EPYC).", "r²SCAN single point with independent-particle optics, 2 runs (20 atoms, 81 k-points): 17 s (1 k-point for the optics, 70 empty bands) and 4.8 min (94 empty bands) on 4 vCPUs (AMD EPYC).", "Together these used 29 vCPU-minutes."]}}